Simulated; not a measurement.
{"formula": "AlCrV2O6", "space_group": "R3", "property": "refractive index and optical absorption", "method": {"name": "r²SCAN+U by independent particles, moved to HSE06's gap, without excitons, local fields, phonons or spin–orbit coupling", "program": "dft", "known_error": "We have no test on magnets, and in our tests on 54 other crystals with direct gaps over 1.2 eV, it missed the refractive index measured below the gap by 3% on average."}, "notes": ["The onsets share the error of HSE06's gap. In our tests on 44 magnetic insulators of 3d metals, HSE06 missed the measured gap, mostly an edge of absorption, by 0.7 eV on average, and was usually too wide.", "Coordinates of k are in the reciprocal axes of the conventional cell.", "The remaining notes are on the crystal's structure and ground state.", "In our tests on oxides, the gap in r²SCAN with a U missed measured ones by 0.5 eV on average, and was about as often too wide as too narrow.", "r²SCAN+U can choose the wrong magnetic order, or give one to a crystal that really has none."], "caution": "Some of these results are doubtful; see the notes after them.", "structure": {"cell": {"a": 4.967, "c": 13.514}, "sites": [["Al", "3a", 0, 0, 0], ["Cr", "3a", 0, 0, 0.4971], ["V", "3a", 0, 0, 0.2954], ["V", "3a", 0, 0, 0.7969], ["O", "9b", 0.0333, 0.6871, 0.0651], ["O", "9b", 0.0413, 0.3627, 0.5688]], "relaxed_in": "r²SCAN+U (U = 1 eV on Cr and 1 eV on V)", "starting_structure": "a calculated one from the Alexandria database"}, "values": {"refractive_index_at_long_wavelengths": 2.17, "electronic_permittivity": 4.72, "refractive_index_at_589_nm": 2.28, "refractive_index_at_589_nm_by_polarisation": {"across c": 2.29, "along c": 2.25}, "birefringence_at_long_wavelengths": 0.028, "birefringence_at_589_nm": 0.038, "abbe_number": null, "onset_of_direct_absorption_at_1_per_μm_eV": 2.65, "onset_above_band_gap_eV": 0.06, "onset_of_direct_absorption_at_10_per_μm_eV": 3.01, "direct_absorption_at_589_nm_per_μm": 0, "efficiency_of_an_ideal_solar_cell_0.5_μm_thick_by_direct_absorption_percent": 9.1}, "ground_state": {"method": "r²SCAN+U", "program": "dft", "energy_above_hull_meV_per_atom": 27, "magnetic_order": "ferrimagnetic"}, "notes_on_the_results": {"notes": ["Every transition is moved up by 1.51 eV, which makes the least direct gap 2.63 eV, as in HSE06. The band gap in HSE06 is 2.59 eV, and without phonons nothing is absorbed between the two.", "The transition across r²SCAN+U's least direct gap, at a point near k = (0, 0, 0.17), is weak: its Kane energy 2|p|²/m is 0.03 eV, as a mean over polarisations (0.05 across c and 0.00 along c). No transition at that point up to 3.0 eV higher has a mean Kane energy of 1 eV.", "Some polarisation reaches 1 per μm at 2.64 eV, and at 2.72 eV all of them do, a spread of 0.08 eV. By axis, it is first reached at 2.64 eV across c and 2.72 eV along c.", "Up to 10 eV, the mean ε₂, smoothed, has peaks of 2.5 at 3.6 eV, 3.9 at 5.7 eV, 4.3 at 6.8 eV and 7.0 at 8.4 eV.", "The mean index rises by 0.1402 from 656 to 486 nm, for an Abbe number of 9.1, which doesn't count, since the crystal absorbs at or near those wavelengths.", "Sunlight (AM1.5G) offers 5.2 mA/cm² above the band gap of 2.59 eV, of which a film 500 nm thick on a mirror, with no reflection at its front, absorbs 4.3. With only the radiative loss of a perfect absorber with that gap, a film's efficiency would be 9.1%. That is as uncertain as the absorption near the edge.", "The shift exceeds the gap that it corrects, so the strength of the absorption near the edge is uncertain. Where that absorption is strong, the index is uncertain too, even at long wavelengths. In a magnet one shift for all transitions is crude, and those within an ion's own shell, which colour many such crystals, are missing."]}, "run_times": {"this_property": ["HSE06 single point with band energies (10 atoms, 81 k-points, bands at 5 k-points, spin-polarised): 29 s on 16 vCPUs (AMD EPYC).", "r²SCAN+U single point with independent-particle optics, 2 runs (10 atoms, 432 k-points, spin-polarised): 94 s (1 k-point for the optics, 28 empty bands) and 11 min (40 empty bands) on 4 vCPUs (AMD EPYC).", "Together these used 57 vCPU-minutes."]}}